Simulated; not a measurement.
{"formula": "Ti8C3P2N3", "space_group": "P-3m1", "property": "optical response and colour of a metal", "method": {"name": "r²SCAN", "program": "dft", "known_error": "In our tests on 21 metals, its reflectance near 633 nm missed the measured one by 4 percentage points in the median, but by 19 to 28 in copper, TiN and AuAl₂, and in an earlier test by 38 in VN."}, "notes": ["The spectrum is that of independent particles, without local fields or spin–orbit coupling. The free electrons' damping isn't calculated, but taken as 0.1 eV. The transitions between bands are smeared by 0.1 eV, and their lifetimes, which would smooth peaks and dips, are left out.", "A reflectance is a flat surface's at normal incidence, and the colour is that of its mirror reflection in daylight. They and ε are means over polarisations. The film is free-standing and has that mean ε, and the sunlight is AM1.5G. The sphere is far smaller than the wavelength, and a value for a range is a mean over photon energy.", "The lowest plasmon is taken as the first energy at which ε₁ rises through zero with an ε₂ under 2, or under 5 if that zero is sharp. The strongest peak of energy loss can lie far higher. Over 8 eV ε₁ often grazes zero, so the plasmon can be many eV wide, and another zero could have counted. Its energy hasn't been tested against measurement."], "structure": {"cell": {"a": 3.094, "c": 21.282}, "sites": [["Ti", "2c", 0, 0, 0.1704], ["Ti", "2c", 0, 0, 0.3341], ["Ti", "2d", "1/3", "2/3", 0.0568], ["Ti", "2d", "1/3", "2/3", 0.4423], ["C", "1a", 0, 0, 0], ["C", "2d", "1/3", "2/3", 0.8818], ["P", "2d", "1/3", "2/3", 0.2531], ["N", "1b", 0, 0, 0.5], ["N", "2d", "1/3", "2/3", 0.6124]], "relaxed_in": "r²SCAN", "starting_structure": "a calculated one from the Open Quantum Materials Database"}, "values": {"unscreened_plasma_energy_of_free_electrons_eV": 2.65, "least_unscreened_plasma_energy_over_polarisations_eV": 2.17, "polarisation_of_plasmon_and_onset": "across c", "lowest_plasmon_eV": 16.72, "interband_onset_eV": null, "reflectance_percent": {"450 nm": 45, "550 nm": 48, "633 nm": 58, "650 nm": 60}, "permittivity_at_633_nm": {"ε1": -5.9, "ε2": 15}, "interband_ε2": {"0.5 eV": 96, "0.75 eV": 53, "1 eV": 40, "1.25 eV": 34, "1.5 eV": 36, "2 eV": 14, "3 eV": 11, "5 eV": 9.7}, "plasmonic_quality_−ε1/ε2_at_633_nm": 0.4, "colour_CIELAB": {"L*": 76, "a*": 5, "b*": 5, "C*": 7}, "sunlight_absorbed_by_an_opaque_piece_percent": 41, "daylight_through_a_10_nm_film_percent": 32, "width_of_hyperbolic_range_eV": 0.0, "absorption_of_a_small_sphere_in_water_um2_per_um3": {"400 to 700 nm": 19, "700 to 1350 nm": 4.4}, "mean_interband_ε2_from_800_to_2500_nm": 46}, "ground_state": {"method": "r²SCAN", "program": "dft", "energy_above_hull_meV_per_atom": 65, "magnetic_order": "none"}, "notes_on_the_results": {"notes": ["The free electrons' plasma energy is 2.65 eV (2.9 across c and 2.2 along c). The plasmon is given for light polarised across c, where the crystal conducts best. That polarisation's ε₁ first rises through zero at 1.31 eV, but with an ε₂ of 30 that is too damped to count as a plasmon. The lowest zero that is sharp, or has little loss, is the plasmon at 16.72 eV.", "For light polarised across c, the ε₂ of the transitions between bands is already over 1 at 0.3 eV, the lowest energy that is looked at, so no onset is given. A clear window, in which it stays under 1 just above the plasmon, is looked for only where the plasmon lies under 5 eV.", "At 633 nm, depending on the polarisation, it reflects 56% across c and 62% along c, a contrast of 6 points.", "The absorption of a small sphere of it in water has no strong, clear peak between 0.5 and 5 eV, but rises to 39 μm² per μm³ by 5 eV. The sphere's plasmon needs ε₁ near −3.5 and a small ε₂.", "From 2.33 eV to 3.32 eV, ε₁ is negative for one polarisation and positive for another, and that is the widest of several such stretches. But to count as hyperbolic it has to be larger in size than ε₂ in both, and no such range is 0.05 eV wide. Within that stretch it comes nearest at 2.67 eV, where ε is 2.0 + 12i across c and −2.2 + 13i along c."]}, "run_times": {"this_property": ["r²SCAN single point with independent-particle optics (16 atoms, 392 k-points, 166 bands, k·p interpolation between the k-points): 2.1 min on 4 vCPUs (AMD EPYC)."]}}